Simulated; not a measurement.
{"formula": "Sc4Au3Zn", "space_group": "R-3m", "property": "relaxed structure and formation energy", "method": {"name": "r²SCAN", "program": "our DFT code", "known_error": "On alloys and other crystals with few anions or none in our tests, it missed measured formation enthalpies by 0.05 eV per atom and volumes by 1.5% on average. Its competing phases and elements may have used any of our builds. Put on one zero, their energies agreed within 0.13 meV per atom in nine of ten, but about one magnetic run in fifty ended in another state."}, "notes": ["A learned potential took the relaxation's first steps, and DFT finished it. No distortion of lower symmetry was looked for, except any that an order of spins or orbitals brings, so the crystal may be unstable against one.", "The values with spin–orbit coupling rest on a further run, with no atom moved. All the others leave it out. In our tests on six compounds, our DFT code and VASP differed by 0.01 eV per atom on average in the coupling's effect on the formation energy.", "The hull is built from a list of measured and predicted phases of these elements, in the same method. Most of those were relaxed by a learned potential and then loosely by DFT, which in a few left the potential's cell as it was.", "In our tests the cohesive energies of 22 transition metals missed by 0.4 eV per atom on average, and a compound carries its elements' errors in proportion.", "The states at the Fermi level are averaged over about 0.1 eV.", "A label such as Sc1 counts that element's sites, in the structure's order.", "The formation energy is relative to hcp Sc (ferromagnetic in r²SCAN, unlike the real metal; the moments lower that metal by about 40 meV per Sc atom), fcc Au and hcp Zn.", "Our list of phases has no other structure of this formula, so none was compared."], "structure": {"cell": {"a": 4.759, "c": 23.504}, "sites": [["Sc", "6c", 0, 0, 0.1234], ["Sc", "6c", 0, 0, 0.3744], ["Au", "3a", 0, 0, 0], ["Au", "6c", 0, 0, 0.2425], ["Zn", "3b", 0, 0, 0.5]], "relaxed_in": "r²SCAN", "before_relaxation": {"source": "a calculated one from the Alexandria database", "space_group": "R-3m", "cell": {"a": 4.791, "c": 23.633}, "sites": [["Sc", "6c", 0, 0, 0.1236], ["Sc", "6c", 0, 0, 0.3745], ["Au", "3a", 0, 0, 0], ["Au", "6c", 0, 0, 0.243], ["Zn", "3b", 0, 0, 0.5]]}}, "values": {"formation_energy_eV_per_atom": -0.754, "energy_above_hull_meV_per_atom": 2, "cohesive_energy_eV_per_atom": 4.24, "band_gap_eV": 0.0, "states_at_fermi_level_per_eV_per_atom": 0.64, "unenhanced_sommerfeld_coefficient_mJ_per_K2_per_mol_of_atoms": 1.51, "density_g_per_cm3": 9.03, "volume_Å3_per_atom": 19.21, "magnetic_order": "none", "formation_energy_with_spin_orbit_eV_per_atom": -0.782, "band_gap_with_spin_orbit_eV": 0.0, "states_at_fermi_level_with_spin_orbit_per_eV_per_atom": 0.63, "dimensions_of_bonding": 3, "is_polar": false, "nearest_neighbours_Å": {"Sc–Au": 2.8, "Sc–Zn": 2.93}, "neighbours": {"Sc1": "5 Au (1 at 2.80, 3 at 2.85 and 1 at 2.90 Å), 3 Zn at 2.93 Å and 6 Sc (3 at 3.36 and 3 at 3.42 Å)", "Sc2": "7 Au (3 at 2.91, 3 at 2.99 and 1 at 3.10 Å), 1 Zn at 2.95 Å and 6 Sc at 3.36 Å", "Au1": "8 Sc (2 at 2.90 and 6 at 2.91 Å) [cube]", "Au2": "8 Sc at 2.80 to 3.10 Å and 3 Zn at 3.28 Å", "Zn": "8 Sc (6 at 2.93 and 2 at 2.95 Å) and 6 Au at 3.28 Å"}, "shortest_distances_of_other_pairs_Å": {"Au–Au": 3.48}, "lowest_mixture_of_other_formulas": [{"formula": "Sc6Au5Zn", "space_group": "Cmmm", "share_of_atoms": 0.75, "formation_energy_eV_per_atom": -0.791, "structure_is_from": "Alexandria"}, {"formula": "Sc2AuZn", "space_group": "P4/mmm", "share_of_atoms": 0.25, "formation_energy_eV_per_atom": -0.651, "structure_is_from": "OQMD"}], "energy_above_that_mixture_meV_per_atom": 2}, "notes_on_the_results": {"notes": ["The relaxed crystal is itself among the listed phases, one from Alexandria.", "No lower state came from starting with parallel or opposed spins."]}, "run_times": {"relaxation_and_ground_state": ["The learned potential PET-MAD, first guess at the structure, which DFT may not use (8 atoms): 14 s on 4 vCPUs (AMD EPYC).", "Our DFT code, r²SCAN single point, 11 runs: from 8 s (8 atoms, 242 k-points, light settings) to 26 s (16 atoms, 121 k-points, spin-polarised, light settings) on 4 vCPUs (AMD EPYC), summing to 2.9 min.", "Our DFT code, r²SCAN relaxation (8 atoms, 256 k-points, 4 steps): 16 s on 4 vCPUs (AMD EPYC).", "Our DFT code, r²SCAN single point with band energies (8 atoms, 256 k-points, bands at 154 k-points): 24 s on 4 vCPUs (AMD EPYC).", "Our DFT code, r²SCAN single point with density of states (8 atoms, 108 k-points, 864-point k-mesh for the density of states): 13 s on 4 vCPUs (AMD EPYC).", "Our DFT code, r²SCAN+SOC single point with density of states (8 atoms, 108 k-points, 864-point k-mesh for the density of states): 16 s on 16 vCPUs (AMD EPYC).", "Together these used 20 vCPU-minutes."]}}